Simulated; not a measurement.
{"formula": "CsSbH2Cl8", "space_group": "P-1", "property": "point defect", "of": {"defect": "Sr on Cs's site"}, "method": {"name": "HSE06 supercell at one k-point, with the atoms held where r²SCAN+rVV10 left them after a search in PBEsol, and corrected for its size", "program": "VASP 6.6.1, with our DFT code for the band gap and the permittivities, and pydefect 0.10.1 for the correction"}, "notes": ["Charges from +1 to −1 were calculated, in a supercell of 48 atoms whose images lie 10.8 Å apart. There, at one mean-value k-point, away from Γ, VASP relaxed 13 defect structures with PBEsol, and then, with r²SCAN+rVV10, the best at each charge that the defect held. A relaxation stops, often at its first step in the second functional, once it is predicted to gain under 4 meV more in the first or 8 meV in the second, and that gain is counted. One that runs out of steps may have up to 50 meV left. The size correction (after Kumagai and Oba) uses a static permittivity of 4.1 to 5.5 by axis.", "VASP then ran HSE06 on three of the defect's structures and on the perfect cell, with the atoms held. Those are the states that were stable in r²SCAN or might become so, and the hybrid hasn't tested any other charge. The valence-band top is the perfect cell's highest level, moved by r²SCAN's step from its k-point to the true top, and the gap of 3.4 eV is HSE06's by our DFT code. These values leave out spin–orbit coupling, which hardly changes the ground state's gap.", "Only the nearest neighbours are listed, so longer bonds may be left out.", "The remaining notes are on the crystal's structure and ground state.", "The gap of a halide in r²SCAN+rVV10 is typically 25 to 35% too narrow, by our tests."], "caution": "Some of these results are doubtful; see the notes after them.", "values": {"host_band_gap_eV": 3.4, "stable_charges": [1, 0, -1], "transition_levels": [{"charges": "+1/0", "above_valence_band_eV": 2.51, "below_conduction_band_eV": 0.88}, {"charges": "0/-1", "above_valence_band_eV": 2.71, "below_conduction_band_eV": 0.69}]}, "structure": {"cell": {"a": 6.291, "b": 6.366, "c": 8.009, "alpha": 75.46, "beta": 82.4, "gamma": 81.78}, "sites": [["Cs", "1a", 0, 0, 0], ["Sb", "1g", 0, 0.5, 0.5], ["H", "2i", 0.3918, 0.1917, 0.2722], ["Cl", "2i", 0.1089, 0.5453, 0.7629], ["Cl", "2i", 0.2154, 0.1492, 0.5417], ["Cl", "2i", 0.3016, 0.6706, 0.3413], ["Cl", "2i", 0.4527, 0.2182, 0.1073]], "relaxed_in": "r²SCAN+rVV10", "starting_structure": "a calculated one from the Alexandria database"}, "ground_state": {"method": "r²SCAN+rVV10", "program": "our DFT code", "energy_above_hull_meV_per_atom": 10, "magnetic_order": "none"}, "notes_on_the_results": {"notes": ["As the Fermi level rises through the gap, the defect's charge goes from +1 to 0, then −1. (+1/0) lies 2.51 eV above the valence-band top and 0.88 eV below the conduction-band bottom. (0/−1) lies 2.71 eV above the valence-band top and 0.69 eV below the conduction-band bottom.", "Counting from the valence-band top, the study from r²SCAN+rVV10's energies, in the same gap, has (+1/0) at 1.70 eV; (0/−1) unsettled at 3.31 eV. That study's energy at a charge of 0 isn't plain r²SCAN's, whose self-interaction tends to spread a carrier. The trapped electron's energy is taken from its orbital, as calculated in the same structure without that carrier. Not all of that study's levels are settled.", "At a charge of +1, it has 9 Cl at 2.97 to 3.65 Å and 3 H at 3.42 to 3.69 Å, where Cs had 12 Cl at 3.58 to 3.78 Å and 4 H at 3.99 to 4.32 Å (of which 1 H is now 4.79 Å away and 3 Cl are now 4.20 to 4.90 Å away), and lies 1.0 Å off the site, and one H atom has moved 2.0 Å towards the defect's site. At a charge of 0, with one unpaired electron and 89% of the atoms' spin on one Sb and five Cl, it has 8 Cl at 2.94 to 3.47 Å and 3 H at 3.53 to 3.69 Å, where Cs had 12 Cl at 3.58 to 3.78 Å and 4 H at 3.99 to 4.32 Å (of which 1 H is now 4.99 Å away and 4 Cl are now 4.08 to 4.84 Å away), and lies 1.0 Å off the site, and one H atom has moved 1.8 Å towards the defect's site. At a charge of −1, it has 8 Cl at 2.89 to 3.34 Å and 3 H at 3.43 to 3.64 Å, where Cs had 12 Cl at 3.58 to 3.78 Å and 4 H at 3.99 to 4.32 Å (of which 1 H is now 5.41 Å away and 4 Cl are now 4.51 to 4.72 Å away), and lies 1.0 Å off the site, and one H atom has moved 1.7 Å off its site.", "With self-interaction taken out, the study in r²SCAN traps an electron 1.69 eV from the conduction-band bottom, at a charge of 0. Methods can differ by half an eV or more on such a carrier, even on one structure.", "At a charge of −1 at least one starting structure didn't settle, or rearranged the whole cell, and is left out.", "The charge 0 is stable by only 0.10 eV, which is within this method's error, so it may not be stable at all. In the study in r²SCAN, the last electron at a charge of −1 is bound hardly more deeply, if at all, than one that traps itself in the perfect crystal, which gains 0.70 eV with its self-interaction avoided. So it may belong or pass to the host, and that charge may not be stable. HSE06 often makes so wide a gap too narrow, by a few tenths of an eV or, in the widest, by over 2 eV, so levels may lie further from one edge or both than is given, and one just inside the true gap may be missed."], "on_the_method": {"known_error": "Twenty donors' levels were 0.13 eV from measured ones on average, but the eight deeper than 0.1 eV were 0.3 off and the worst 1.2."}}, "run_times": {"this_property": ["Our DFT code, r²SCAN single point (12 atoms, 45 k-points): 7 s on 4 vCPUs (AMD EPYC).", "Our DFT code, r²SCAN single point (12 atoms, 144 k-points): 7 s on 16 vCPUs (AMD EPYC).", "Our DFT code, r²SCAN single point with band energies, 2 runs (12 atoms, 45 k-points): 6 s (bands at 145 k-points) and 8 s (bands at 67 k-points) on 16 vCPUs.", "Our DFT code, r²SCAN single point with band energies, 2 runs (12 atoms): 24 s (45 k-points, bands at 30 k-points) and 31 s (75 k-points, bands at 4 k-points) on 4 vCPUs (Intel Xeon).", "Our DFT code, HSE06 single point with band energies (12 atoms, 45 k-points, bands at 6 k-points): 2.8 min on 16 vCPUs (Intel Xeon).", "Our DFT code, r²SCAN DFPT Γ-point phonons, permittivity and Born charges with their ground state (12 atoms, 60 k-points, further k-points of its own for the field's response): 40 s on 16 vCPUs (AMD EPYC).", "pydefect, finite-size charge corrections, 21 runs: 2 to 4 s each on 4 vCPUs (AMD EPYC), summing to 57 s.", "Its runs, timed or not, include those on the perfect crystal, and the semilocal search for the defect's structures."]}}